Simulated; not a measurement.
{"formula": "TiV2Pt", "space_group": "P4_2/mmc", "property": "altermagnetism and spin splitting", "method": {"name": "r²SCAN", "program": "dft", "known_error": "Its classing of a given order agreed with a second analysis for all 137 antiferromagnets in our tests, so it is as sure as the calculated order and structure."}, "notes": ["The values leave out spin–orbit coupling."], "caution": "The crystal's structure or ground state is in some doubt; see the notes after the results.", "structure": {"cell": {"a": 4.852, "c": 4.888}, "sites": [["Ti", "2e", 0, 0, 0.25], ["V", "4k", 0.2508, 0.5, 0.5], ["Pt", "2c", 0, 0.5, 0]], "relaxed_in": "r²SCAN", "starting_structure": "a calculated one from the Open Quantum Materials Database"}, "values": {"is_altermagnet": false, "largest_spin_moment_within_a_sphere_μB": 0.8}, "ground_state": {"method": "r²SCAN", "program": "dft", "energy_above_hull_meV_per_atom": 16, "magnetic_order": "antiferromagnetic"}, "notes_on_the_results": {"notes": ["In the calculated order, spins are opposed in all of the V–V pairs at 2.42 Å and in all at 2.43 Å. The real crystal's pattern can be another.", "It isn't an altermagnet, since an inversion takes one spin's atoms to the other's, which makes the two spins' bands the same at every k-point. None of the orders that were searched is one.", "The remaining notes are on the crystal's structure and ground state.", "Another structure of this formula, one from OQMD in space group Ama2, lies 8 meV per atom below the crystal.", "DFT often gives a metal weak moments that the real one lacks, so this one's may not be real."]}}